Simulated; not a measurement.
{"formula": "TaMnNiPt", "space_group": "Pmmm", "property": "electric field gradients and quadrupole couplings", "method": {"name": "r²SCAN", "program": "our DFT code", "known_error": "These runs use our DFT code's usual PAW data, as the ground state did."}, "notes": ["The gradients are for atoms at rest. Vzz is the tensor's principal value of largest size. A coupling is the size of eQVzz/h, for the isotope's tabulated quadrupole moment Q (Stone, IAEA, INDC(NDS)-0833, 2021).", "Spin–orbit coupling is left out, which can move the gradients at and beside Ta and Pt. In our tests it moved some heavy elements' by next to nothing, and Bi's in Bi₂Se₃ by over half.", "We haven't compared a gradient at Pt with measurement, so the known error doesn't cover it.", "The gradients are those of the magnetic state, whose order, uneven filling of the orbitals or slight distortion can give a site a gradient or an asymmetry that the structure's symmetry forbids. Where it makes a site's atoms differ, the largest is given. An NQR line leaves out the hyperfine field of that order, which would split it.", "The remaining notes are on the crystal's structure and ground state.", "r²SCAN can give a metal moments that are too large, or that the real one lacks, and can choose the wrong order."], "caution": "Some of these results are doubtful; see the notes after them.", "values": {"sites": {"Ta": {"Vzz_1e21_V_per_m2": -3.83, "asymmetry": 0.72, "isotope": "181Ta", "quadrupole_coupling_size_MHz": 294, "highest_NQR_line_MHz": 59.5}, "Mn": {"Vzz_1e21_V_per_m2": -2.13, "asymmetry": 0.84, "isotope": "55Mn", "quadrupole_coupling_size_MHz": 17.0, "highest_NQR_line_MHz": 4.61}, "Ni": {"Vzz_1e21_V_per_m2": 1.46, "asymmetry": 0.08, "isotope": "61Ni", "quadrupole_coupling_size_MHz": 5.72, "highest_NQR_line_MHz": 2.86}, "Pt": {"Vzz_1e21_V_per_m2": -8.13, "asymmetry": 0.71, "Vzz_axis": "along c"}}}, "structure": {"cell": {"a": 3.695, "b": 3.816, "c": 3.913}, "sites": [["Ta", "1a", 0, 0, 0], ["Mn", "1f", 0.5, 0.5, 0], ["Ni", "1d", 0.5, 0, 0.5], ["Pt", "1g", 0, 0.5, 0.5]], "relaxed_in": "r²SCAN", "starting_structure": "a calculated one from the Alexandria database"}, "ground_state": {"method": "r²SCAN", "program": "our DFT code", "energy_above_hull_meV_per_atom": 93, "magnetic_order": "ferrimagnetic"}, "notes_on_the_results": {"notes": ["By Löwdin's projections in our DFT code, Pt's d orbitals hold 8.90 electrons, and dxy + dx²−y² − (dxz + dyz)/2 − dz² is +0.05, with z along the axis of Vzz. These counts move charge from anions to cations, so they compare only between sites with like neighbours, and to about 0.03 electron. A positive imbalance makes Vzz more positive, but uneven p orbitals, which aren't counted, often outweigh it.", "The gradient at Pt is what is left of large parts that cancel.", "The gradient at Ni is less sure than the known error says. In our repeats of gradients over 0.3 × 10²¹ V/m² that passed our other checks, our DFT code's and VASP's sizes differed by over a quarter at 17 of 48 sites of Ni, against 4% of the sites of most other elements.", "At Ta, Mn and Ni, a coarser mesh of k-points may change the gradient by up to a quarter, or by 0.04 × 10²¹ V/m² where it is small.", "Where the asymmetry is near 1, Vzz's sign and axis say little."]}, "run_times": {"this_property": ["Our DFT code, r²SCAN single point with electric field gradients (4 atoms, 17,640 k-points, spin-polarised): 1.9 min on 16 vCPUs (Intel Xeon).", "Our DFT code, r²SCAN single point with electric field gradients on a coarser k-mesh as a check (4 atoms, 6,776 k-points, spin-polarised): 41 s on 16 vCPUs (Intel Xeon).", "Our DFT code, r²SCAN single point (4 atoms, 3,744 k-points, spin-polarised): 60 s on 16 vCPUs (AMD EPYC).", "Together these used 58 vCPU-minutes."]}}